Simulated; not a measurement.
{"formula": "V2C", "space_group": "P-3m1", "property": "relaxed structure and formation energy", "method": {"name": "r²SCAN", "program": "dft", "known_error": "On alloys and other crystals with few anions or none in our tests, it missed measured formation enthalpies by 0.05 eV per atom and volumes by 1.5% on average. Its competing phases and elements may have used any of our builds. Put on one zero, their energies agreed within 0.13 meV per atom in nine of ten, but about one magnetic run in fifty ended in another state."}, "notes": ["A learned potential took the relaxation's first steps, and DFT finished it. No distortion of lower symmetry was looked for, except any that an order of spins or orbitals brings, so the crystal may be unstable against one.", "The hull is built from a list of measured and predicted phases of these elements, in the same method. Most of those were relaxed by a learned potential and then loosely by DFT, which in a few left the potential's cell as it was.", "In our tests the cohesive energies of 22 transition metals missed by 0.4 eV per atom on average, and a compound carries its elements' errors in proportion.", "The states at the Fermi level are averaged over about 0.1 eV.", "The formation energy is relative to bcc V and graphite.", "A real form can lie above another if it is made at high pressure or temperature. DFT can also misrank two forms, as r²SCAN puts rutile above anatase, and hcp Co above bcc."], "structure": {"cell": {"a": 2.877, "c": 4.502}, "sites": [["V", "2d", "1/3", "2/3", 0.2543], ["C", "1a", 0, 0, 0]], "relaxed_in": "r²SCAN", "before_relaxation": {"source": "a calculated one from the Materials Project", "space_group": "P-3m1", "cell": {"a": 2.883, "c": 4.501}, "sites": [["V", "2d", "1/3", "2/3", 0.2552], ["C", "1a", 0, 0, 0]]}}, "values": {"formation_energy_eV_per_atom": -0.56, "energy_above_hull_meV_per_atom": 12, "cohesive_energy_eV_per_atom": 6.21, "band_gap_eV": 0.0, "states_at_fermi_level_per_eV_per_atom": 0.35, "unenhanced_sommerfeld_coefficient_mJ_per_K2_per_mol_of_atoms": 0.83, "density_g_per_cm3": 5.86, "volume_Å3_per_atom": 10.76, "magnetic_order": "none", "dimensions_of_bonding": 3, "is_polar": false, "nearest_neighbours_Å": {"V–C": 2.02}, "neighbours": {"V": "3 C at 2.02 Å and 12 V (3 at 2.77, 3 at 2.83 and 6 at 2.88 Å)", "C": "6 V at 2.02 Å [CV₆ octahedron]"}, "lowest_mixture_of_other_formulas": [{"formula": "V5C2", "space_group": "C2/c", "share_of_atoms": 0.583, "formation_energy_eV_per_atom": -0.448, "structure_is_by_analogy": true}, {"formula": "V3C2", "space_group": "Cmcm", "share_of_atoms": 0.417, "formation_energy_eV_per_atom": -0.594, "structure_is_by_analogy": true}], "energy_above_that_mixture_meV_per_atom": -51}, "measured": ["Measured on VC0.5 (alloy, orthorhombic, Pbcn): Sommerfeld coefficient 1.51 mJ/(K²·mol of atoms).", "Measured on VC0.5 (alloy, orthorhombic, Pbcn): band gap 0 eV (a metal, no gap).", "Measured: density 5.75 g/cm³ (Mo2C type, x-ray).", "Measured on V2C (phase not stated): formation enthalpy -147.28 kJ/mol, or -0.50881 eV/atom (298 K).", "Measured on V2C (phase not stated): formation enthalpy -147.4 kJ/mol.", "Measured on V2C (β, hexagonal, P63/mmc): formation enthalpy -147.4 kJ/mol (298 K).", "Measured on V2C (Pbcn): volume 10.99 Å³/atom (diffraction)."], "notes_on_the_results": {"notes": ["Through its 3 C, V shares edges with 3 V, and corners with 9 V (V–C–V 91 to 180°).", "The crystal lies 12 meV per atom above another structure of this formula, one built by analogy with a form of Nb₂C, in space group Pnma. That structure has a formation energy of −0.572 eV per atom and 10.8 Å³ per atom, and is listed with 12 atoms in its primitive cell. On its own mesh of k-points, that structure's gap is zero in r²SCAN.", "The relaxed crystal is itself among the listed phases, one from the Materials Project, and the Materials Project or the COD lists a sample in its space group.", "No lower state came from starting with parallel or opposed spins."]}, "run_times": {"relaxation_and_ground_state": ["r²SCAN single point, 10 runs: from 4 s (3 atoms, 1,176 k-points, light settings) to 9 s (6 atoms, 576 k-points, spin-polarised, light settings) on 4 vCPUs (AMD EPYC), summing to 59 s.", "r²SCAN relaxation (3 atoms, 1,352 k-points, 10 steps): 10 s on 4 vCPUs (AMD EPYC).", "r²SCAN relaxation (3 atoms, 7,935 k-points, 6 steps): 15 s on 16 vCPUs (AMD EPYC).", "r²SCAN single point with band energies (3 atoms, 1,728 k-points, bands at 724 k-points): 7 s on 4 vCPUs (AMD EPYC).", "Together these used 9.1 vCPU-minutes."]}}